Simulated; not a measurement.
{"formula": "K2CO3", "space_group": "P2_1/c", "property": "band gap under pressure", "method": {"name": "r²SCAN, from cells of slightly less and more volume with the shape and atoms relaxed, at 0 K", "program": "dft", "known_error": "In our tests of r²SCAN on nine mostly stiff crystals without moments, the gap's dE/d ln V was on average 1.0 eV from the measured one and its dE/dP 7 meV per GPa, though a soft crystal's error per GPa can be many times that."}, "notes": ["The remaining notes are on the crystal's structure and ground state.", "The gap in r²SCAN is typically 20 to 30% too narrow, by our tests."], "values": {"gap_slope_with_pressure_meV_per_GPa": 245, "gap_slope_with_log_volume_eV": -6.3, "least_direct_gap_slope_with_log_volume_eV": -6.53, "hydrostatic_bulk_modulus_GPa": 25.7}, "structure": {"cell": {"a": 5.636, "b": 9.784, "c": 6.839, "beta": 99.38}, "sites": [["K", "4e", 0.2362, 0.2358, 0.4698], ["K", "4e", 0.2595, 0.5824, 0.2955], ["C", "4e", 0.2524, 0.5829, 0.7483], ["O", "4e", 0.0854, 0.6377, 0.8307], ["O", "4e", 0.235, 0.0431, 0.1905], ["O", "4e", 0.4375, 0.6536, 0.7201]], "relaxed_in": "r²SCAN", "starting_structure": "a measured one from the Crystallography Open Database"}, "ground_state": {"method": "r²SCAN", "program": "dft", "energy_above_hull_meV_per_atom": 0, "band_gap_eV": 4.57, "magnetic_order": "none"}, "notes_on_the_results": {"notes": ["With 2% less and more volume (steps of 0.02 in ln V), and the shape and atoms relaxed, the pressure changes by +0.60 and −0.43 GPa, which is a bulk modulus of 25.7 GPa. Each 1% of volume changes a by 0.19%, b by −0.01% and c by 0.74%, and the angles too.", "The r²SCAN gap changes by +124 meV when squeezed and by −128 meV when stretched, so dE/d ln V is −6.30 eV and dE/dP is 244.6 meV per GPa.", "The least direct gap changes by +129 meV when squeezed and by −132 meV when stretched, so its dE/d ln V is −6.53 eV and its dE/dP is 253.7 meV per GPa."]}, "run_times": {"this_property": ["r²SCAN relaxation in a fixed cell, 9 runs (24 atoms, 120 k-points): from 17 s (2 steps) to 35 s (5 steps) on 16 vCPUs (AMD EPYC), summing to 3.5 min.", "r²SCAN single point with band energies, 3 runs (24 atoms): from 9 s (24 k-points, bands at 37 k-points) to 11 s (36 k-points, bands at 37 k-points) on 16 vCPUs (AMD EPYC), summing to 29 s.", "Together these used 64 vCPU-minutes."]}}